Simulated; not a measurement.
{"formula": "KPO3", "space_group": "P2_1/c", "property": "refractive index and optical absorption", "method": {"name": "r²SCAN by independent particles, moved to HSE06's gap, without excitons, local fields, phonons or spin–orbit coupling", "program": "dft", "known_error": "In our tests on 54 crystals with direct gaps over 1.2 eV, it missed the refractive index measured below the gap by 3% on average, while Abbe numbers were about a quarter too high, and absorption near the edge was often only half the measured."}, "notes": ["The onsets share the error of HSE06's gap. In our tests on 19 crystals other than halides to which it gave over 6 eV, HSE06 missed the measured gap, mostly an edge of absorption, by 0.65 eV on average, and was usually too narrow.", "The remaining notes are on the crystal's structure and ground state.", "The gap in r²SCAN is typically 20 to 30% too narrow, by our tests."], "values": {"refractive_index_at_long_wavelengths": 1.5, "electronic_permittivity": 2.25, "refractive_index_at_589_nm": 1.51, "refractive_index_at_589_nm_by_polarisation": {"along b": 1.5, "at 39° from a": 1.51, "at 50° from c": 1.53}, "birefringence_at_long_wavelengths": 0.03, "birefringence_at_589_nm": 0.031, "abbe_number": 82, "onset_of_direct_absorption_at_1_per_μm_eV": 8.02, "onset_above_band_gap_eV": 1.0, "onset_of_direct_absorption_at_10_per_μm_eV": 8.94, "direct_absorption_at_589_nm_per_μm": 0, "efficiency_of_an_ideal_solar_cell_0.5_μm_thick_by_direct_absorption_percent": 0.0}, "measured": ["Measured on KPO3 (amorphous): refractive index 1.474 (at 546.1 nm).", "Measured on KPO3 (phase not stated): refractive index 1.465 (at 589 nm, in the basal plane)."], "structure": {"cell": {"a": 10.27, "b": 4.562, "c": 14.079, "beta": 101.05}, "sites": [["K", "4e", 0.0661, 0.2198, 0.1735], ["K", "4e", 0.3944, 0.7361, 0.6314], ["P", "4e", 0.2157, 0.2006, 0.4448], ["P", "4e", 0.3122, 0.6988, 0.3475], ["O", "4e", 0.0826, 0.2238, 0.3815], ["O", "4e", 0.2002, 0.7173, 0.2631], ["O", "4e", 0.236, 0.2289, 0.0495], ["O", "4e", 0.276, 0.6249, 0.939], ["O", "4e", 0.3238, 0.1236, 0.8954], ["O", "4e", 0.448, 0.7255, 0.8335]], "relaxed_in": "r²SCAN", "starting_structure": "a calculated one from the Materials Project"}, "ground_state": {"method": "r²SCAN", "program": "dft", "energy_above_hull_meV_per_atom": 0, "magnetic_order": "none"}, "notes_on_the_results": {"notes": ["Every transition is moved up by 1.13 eV, which makes the least direct gap 7.02 eV, as in HSE06. That is also its band gap.", "The transition across r²SCAN's least direct gap, at Γ, is weak: its Kane energy 2|p|²/m is 0.16 eV, as a mean over polarisations. That is summed over the 2 transitions within about 0.03 eV of the lowest. The first transition at that point whose mean Kane energy is 1 eV or more lies 1.09 eV higher.", "Direct absorption that is under 1 per μm, but can still matter in a thick piece, begins at the least direct gap of 7.02 eV.", "Some polarisation reaches 1 per μm at 7.49 eV, and at 8.29 eV all of them do, a spread of 0.80 eV. The first polarisation lies at 46° from a and the last at 32° from a, 78° apart.", "Up to 14 eV, the mean ε₂, smoothed, has peaks of 2.6 at 11.2 eV and 2.2 at 13.4 eV."]}, "run_times": {"this_property": ["HSE06 single point with band energies (40 atoms, 8 k-points, bands at 4 k-points): 47 s on 16 vCPUs (AMD EPYC).", "r²SCAN single point with independent-particle optics, 2 runs (40 atoms, 30 k-points): 29 s (1 k-point for the optics, 89 empty bands) and 6.8 min (141 empty bands) on 16 vCPUs (AMD EPYC).", "Together these used 2.2 vCPU-hours."]}}